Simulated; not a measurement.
{"fragment": "Ir(C2H5)(CO)3", "formula": "IrC5H5O3", "face": "Ir(111)", "about": "Part of a network of reactions for the thermal atomic layer deposition of Ir on itself. The slab was cut from the crystal at rev-vdW-DF2's lattice (a = 3.859 Å), and is 11.1 Å thick, with its lowest 67% of atoms held. In rev-vdW-DF2's tests of this slab with Cl, CO and an adatom, a finer k-mesh than the energies' moved an energy of adsorption by up to 0.02 eV (1.0%), a wider cell (where the site was the same) by 0.05 eV (2.3%), and more held layers by 0.06 eV (2.9%), where the percentages are of those energies' mean size.", "method": "Plane-wave PAW DFT. rev-vdW-DF2 made the structures and vibrations, from starts that learned potentials proposed, and r²SCAN+rVV10, optB88-vdW and RPBE are single points on those structures. optB88-vdW is close kin to rev-vdW-DF2, so their agreement shows little, and RPBE has no dispersion, so it binds large fragments too weakly. A star marks what is adsorbed. Each fragment is alone in its cell on a clean face, where a film that grows is crowded and rough. Energies are electronic, with no zero-point energy unless they say so. The slab is Ir96, with its lowest 64 atoms held, in a cell of 1.03 nm² by 30 Å, with a dipole correction. Its k-mesh is 2×2 shifted for structures and 3×3 shifted for energies, which are extrapolated from a Gaussian smearing of 0.2 eV. Each energy had a search for lower electronic states. rev-vdW-DF2's also tested for a magnet, and the other methods have spin only where it found one. Free molecules and solids were relaxed in rev-vdW-DF2 too, in cells and meshes of their own, and each method has one cutoff for them and the slab. Atoms count as bonded within 1.22 times the sum of their covalent radii plus 0.1 Å, and hollows of different stacking aren't told apart. Wavenumbers are with the slab held still, so by the reduced mass the stretch of a bond to one of its atoms is too low, by up to about half where that atom is much the lighter.", "search": "The learned potential PET-MAD relaxed 112 starts, which were made by docking it at random sites. It then tried 96 changes to the lowest. Another learned potential relaxed 144 more starts. DFT relaxed 7 of the proposed structures. Its state came from none of those searches' starts, but from a second search or a saddle's descent.", "known_errors": ["Against 9 binding energies of H, O and small molecules on Ru, Rh and Ir, derived from measurements, the mean absolute error was 0.33 eV (29% of the mean size) in rev-vdW-DF2, 0.49 (43%) in r²SCAN+rVV10, 0.33 (29%) in optB88-vdW and 0.29 (25%) in RPBE. In rev-vdW-DF2, all of them were too strong. RPBE's error is mostly that of NH₃ and two alkanes, which it binds too weakly or not at all. In rev-vdW-DF2, 7 differences between them of over 0.2 eV (0.61 on average) were 25% off, and 100% had the right sign. So rev-vdW-DF2 missed our pass mark (0.2 eV and 25%, with differences under 50% off and 85% right in sign). Trends between faces are barely tested. No measured case had a halogen, a precursor or a large ligand, or was on Mo or a compound.", "In all 26 whole reactions that were checked against tabulated enthalpies (of metal halides, carbonyls and RuO₄), all four methods put the way from the gaseous precursor to the film too far uphill, by a mean 1.6 to 1.9 eV a molecule (47% to 57% of the mean size). Their spread doesn't show this error, and how it's shared among the steps is unknown.", "A random 75 early fragments were searched again, about three times as hard and from another seed. In rev-vdW-DF2 that found a state over 0.1 eV lower (3% of a mean formation energy) in 6 of them, by at most 0.8 eV. The larger ones among them had had about 50 to 65 starts on PET-MAD, where later ones have 112."], "first_starts_that_became_something_else_on_PET-MAD": {"Ir(C2H5)(CO)2* + CO*": 58, "Ir(CO)3* + C2H5*": 3, "Ir(C2H5)C(CO)* + CO* + O*": 1, "Ir(C2H5)(CO)* + 2 CO*": 1}, "formation_energy_eV": {"reaction": "Ir(solid) + 5 CH4(g) + 3 H2O(g) → Ir(C2H5)(CO)3* + 10.5 H2(g)", "rev-vdW-DF2": 4.54, "r²SCAN+rVV10": 4.9, "optB88-vdW": 4.35, "RPBE": 6.53, "range": "2.18 eV, 43% of their mean size (0.55 eV without RPBE)", "signs": "agree"}, "in_rev-vdW-DF2": {"bonded": "Ir to 3 Ir; C to 1 Ir (×2); C to 3 Ir", "bonds_to_the_slab_Å": {"Ir1–Ir(s)": [2.54, 2.68, 2.87], "C9–Ir(s)": [2.0], "C11–Ir(s)": [1.96], "C13–Ir(s)": [2.03, 2.06, 2.15]}, "own_bonds_Å": {"Ir1–C2": 2.07, "C2–C5": 1.52, "Ir1–C9": 2.0, "C9–O10": 1.18, "Ir1–C11": 2.1, "C11–O12": 1.18, "Ir1–O14": 2.2, "C13–O14": 1.26}, "bader_charge_e": -0.48, "bader_charges_e": {"Ir1": 0.58, "C2": -0.13, "C5": 0.0, "C9": 0.81, "O10": -1.07, "C11": 0.82, "O12": -1.07, "C13": 0.49, "O14": -1.04}, "work_function_eV": {"clean": 5.75, "with_it": 5.39}, "d_band_centre_of_the_bonded_atoms_when_clean_eV": -2.13, "largest_move_of_a_slab_atom_Å": 0.24, "wavenumbers_cm-1": "47 61 61 73 82 94 137 140 188 198 222 235 244 288 377 387 417 436 442 462 482 486 519 533 743 892 907 964 1141 1193 1346 1368 1410 1427 1435 1787 1814 2909 2952 2975 3009 3027", "poses_and_their_eV_above_it_on_the_structures_mesh": [["Ir to 3 Ir; C to 1 Ir (×2); C to 3 Ir", 0.0], ["Ir to 3 Ir; C to 1 Ir (×2)", 0.52], ["Ir to 3 Ir; C to 1 Ir (×2)", 0.67], ["Ir to 3 Ir; C to 1 Ir (×3)", 0.69]], "structure_Å": "Ir1 0.00 0.00 2.24; C2 -1.17 0.95 3.66; H3 -1.05 2.03 3.50; H4 -2.23 0.67 3.57; C5 -0.54 0.48 4.97; H6 -0.69 -0.60 5.14; H7 -1.03 1.01 5.81; H8 0.53 0.71 5.03; C9 -1.33 -1.50 2.21; O10 -1.84 -2.17 3.04; C11 1.65 -1.31 2.16; O12 2.16 -1.73 3.14; C13 1.60 1.97 1.35; O14 1.40 1.67 2.56; Ir(s) -1.25 -1.24 0.22; Ir(s) 1.59 -1.25 0.20; Ir(s) 0.12 1.19 0.00; Ir(s) 2.98 1.16 0.05; Ir(s) 1.53 3.57 0.10"}, "doubts": ["Some of these results are doubtful; see the notes after them."], "notes_on_the_results": {"doubts": ["It has a ligand that touches its Ir only by another atom than the usual C, which is 2.69 Å away.", "In DFT 3 of its 7 starts didn't stay whole, and the lowest of those became Ir(C2H5)(CO)2* + CO*, so this minimum may be a high and short-lived one, whose energy is no guide to how strongly the face binds it."]}, "run_times": ["a search for a fragment's poses with the learned potential PET-MAD (110 atoms): 1,360 s on 16 vCPUs (AMD EPYC).", "relaxations with a learned potential, and not DFT (110 atoms): 38 s on one shared H100.", "rev-vdW-DF2 relaxation of a slab, 8 runs (96 to 110 atoms): 58 to 933 s each on 16 vCPUs (AMD EPYC, Intel Xeon).", "rev-vdW-DF2 single point on a slab, with a search for lower electronic states, 3 runs (96 to 110 atoms): 37 to 594 s each on 16 vCPUs (AMD EPYC).", "r²SCAN+rVV10 single point on a slab, with a search for lower electronic states, 2 runs (96 to 110 atoms): 276 to 975 s each on 16 vCPUs (AMD EPYC, Intel Xeon).", "optB88-vdW single point on a slab, with a search for lower electronic states, 2 runs (96 to 110 atoms): 70 to 115 s each on 16 vCPUs (AMD EPYC, Intel Xeon).", "RPBE single point on a slab, with a search for lower electronic states, 2 runs (96 to 110 atoms): 52 to 86 s each on 16 vCPUs (AMD EPYC).", "rev-vdW-DF2 force constants of an adsorbate by finite differences in the DFT code, 3 runs (110 atoms): 576 to 1,303 s each on 16 vCPUs (AMD EPYC)."]}